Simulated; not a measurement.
{"formula": "FrAcS2", "space_group": "R-3m", "property": "refractive index and optical absorption", "method": {"name": "r²SCAN+rVV10 by independent particles, moved to HSE06's gap, without excitons, local fields, phonons or spin–orbit coupling", "program": "dft", "known_error": "In our tests on 54 crystals with direct gaps over 1.2 eV, it missed the refractive index measured below the gap by 3% on average, while Abbe numbers were about a quarter too high, and absorption near the edge was often only half the measured."}, "notes": ["The onsets share the error of HSE06's gap. In our tests on 150 semiconductors to which it gave 1 to 4 eV, HSE06 missed the measured gap by 0.3 eV on average, and was up to about 1 eV too narrow in ionic ones.", "Coordinates of k are in the reciprocal axes of the conventional cell.", "The remaining notes are on the crystal's structure and ground state.", "Nearly all the compounds of Fr from which the hull is built are copies of like elements' compounds, so a missing competing phase is likelier than usual.", "The gap in r²SCAN+rVV10 is typically 20 to 30% too narrow, by our tests."], "caution": "Some of these results are doubtful; see the notes after them.", "values": {"refractive_index_at_long_wavelengths": 2.09, "electronic_permittivity": 4.37, "refractive_index_at_589_nm": 2.17, "refractive_index_at_589_nm_by_polarisation": {"across c": 2.19, "along c": 2.13}, "birefringence_at_long_wavelengths": 0.052, "birefringence_at_589_nm": 0.061, "abbe_number": 17, "onset_of_direct_absorption_at_1_per_μm_eV": 3.62, "onset_above_band_gap_eV": 0.11, "onset_of_direct_absorption_at_10_per_μm_eV": 3.96, "direct_absorption_at_589_nm_per_μm": 0, "efficiency_of_an_ideal_solar_cell_0.5_μm_thick_by_direct_absorption_percent": 0.8}, "structure": {"cell": {"a": 4.462, "c": 24.674}, "sites": [["Fr", "3a", 0, 0, 0], ["Ac", "3b", 0, 0, 0.5], ["S", "6c", 0, 0, 0.23]], "relaxed_in": "r²SCAN+rVV10", "starting_structure": "a guess, made by putting other elements into another crystal's structure, with its cell estimated from like compounds, by learned potentials and a fit to DFT's volumes"}, "ground_state": {"method": "r²SCAN+rVV10", "program": "dft", "energy_above_hull_meV_per_atom": 0, "magnetic_order": "none"}, "notes_on_the_results": {"notes": ["Every transition is moved up by 0.62 eV, which makes the least direct gap 3.61 eV, as in HSE06. The band gap in HSE06 is 3.51 eV, and without phonons nothing is absorbed between the two.", "The transition across r²SCAN+rVV10's least direct gap, at the zone-boundary point k = (0, 0.5, 1), is allowed: its Kane energy 2|p|²/m is 1.76 eV, as a mean over polarisations (1.7 across c and 1.8 along c). That is summed over the 2 transitions within about 0.03 eV of the lowest.", "The polarisations' onsets lie close together: their spread, from where one reaches 1 per μm to where all do, is 0.02 eV.", "Up to 11 eV, the mean ε₂, smoothed by 0.1 eV, has peaks of 3.4 at 4.7 eV and 7.1 at 7.4 eV.", "Spin–orbit coupling, which is left out, narrows the least direct gap by 0.19 eV, and may move the onsets by as much."]}, "run_times": {"this_property": ["HSE06 single point with band energies (4 atoms, 64 k-points, bands at 4 k-points): 23 s on 16 vCPUs (Intel Xeon).", "r²SCAN+rVV10 single point with independent-particle optics, 2 runs (4 atoms, 196 k-points): 21 s (1 k-point for the optics, 23 empty bands) and 5.2 min (37 empty bands, k·p interpolation between the k-points) on 4 vCPUs (Intel Xeon).", "Together these used 29 vCPU-minutes."]}}